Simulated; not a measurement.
{"material": "amorphous SiO₂/largely crystalline HfO₂ with an oxide layer of 50% Lu and 50% Nd", "family": "dipole layers between amorphous silica and largely crystalline hafnia", "design": {"dopant": "Lu", "codopant": "Nd", "share": 50}, "added_cations_1e14_per_cm2": {"Lu": 3.63, "Nd": 3.63}, "method": "Learned potentials made this structure. NEP89 quenched the two films, and PET-MAD relaxed them, and then, with every mass set to 25 u, melted the middle of the stack at 5000 K, held it at 3200 K for 4.5 ps, cooled it to 1400 K in 9 ps and then to 100 K, and relaxed it. r²SCAN in our DFT code at 500 eV (PAW, Γ point, dipole correction) then relaxed it for up to 12 steps, towards 0.12 eV/Å. Atoms tagged 0 stayed where the potentials put them, and those tagged 2 moved as one body. The undoped stacks' and crystalline oxides' values were calculated beforehand in our DFT code, with the same PAW files. A threshold shift is the vacuum step of a blank, which is the same stack with a layer of HfO₂, less this stack's. The learned potential is poor for open 4f shells, so it melted La in place of Nd, and only the DFT relaxation tells the two apart. There Nd is trivalent, with its 4f electrons held in the core, so their levels are left out of the gap.", "check_against_measurements": "This method missed its check: for six elements, differences between mean shifts were 0.32 V off, where 0.25 was allowed and predicting no change gives 0.44. That supports a large change's direction, and not its size. The other quantities are unchecked. No measured shift was compared for Lu. No measured shift was compared for Nd.", "limits": "There is no silicon channel, gate metal or fixed charge, and the layer was put at the interface by hand. The potentials have no explicit long-range electrostatics. PET-MAD's energies favour large dipoles more than r²SCAN's do, so it probably exaggerates differences between layers. The slab's free faces can set its gap. The melt's height is fixed by an assumed volume for each oxide, which the added thickness mostly repeats.", "note": "This is one small glass. Its step scatters from glass to glass by 0.6 to 1.2 V, depending on the layer, so only the mean of many is a prediction. A state's shares are as our DFT code divides it among the atoms, and another division would give other shares.", "caution": "Some of these results are doubtful; see the notes after them.", "zero_of_the_shifts": "The blank only adds HfO₂ to HfO₂, which should shift nothing, yet its vacuum step lies 0.26 ± 0.05 V from that of the stack with no layer, for an unknown cause. So the zero of these shifts is unsure by about that much, and those from the blank were mostly more negative than the measured ones.", "threshold_shift_of_all_cells_V": {"mean": -0.295, "standard_error": 0.064, "cells": 128, "mean_from_the_stack_with_no_layer": -0.03}, "r2SCAN": {"vacuum_step_hafnia_less_silica_eV": -1.657, "slab_gap_eV": 3.866, "highest_filled_state_shares": {"O": 0.95, "Si": 0.0, "Hf": 0.04, "Nd": 0.0, "Lu": 0.01}, "lowest_empty_state_shares": {"O": 0.38, "Si": 0.0, "Hf": 0.61, "Nd": 0.0, "Lu": 0.0}, "threshold_shift_V": 0.012, "largest_force_left_eV_per_angstrom": 0.09, "dopants": {"Lu": {"effective_coordination_number": 4.76, "oxygen_bond_angstrom": 2.187, "share_of_its_oxygens_on_Si": 0.65, "share_of_its_oxygens_on_Hf": 0.35}, "Nd": {"effective_coordination_number": 5.23, "oxygen_bond_angstrom": 2.413, "share_of_its_oxygens_on_Si": 0.36, "share_of_its_oxygens_on_Hf": 0.64}}, "Si_O_Si_bridges": 40, "oxygens_on_one_Si": 16, "O_O_bonds": 0}, "structure_from_the_learned_potentials": {"cell_angstrom": [10.5, 10.5, 29.0], "elements": "O O O O O O Si Si Si O O O Si O Si Si Si Si O O O O O Si O O O Si O O Si O O O Si O O O Si O O Si O O O O O Si Si O Si O O O O O Si O O Si O Si O Si Si Si O O Si O O O O Hf Hf O Hf Hf O O Hf O O O Hf O O O O O O O Hf O Hf O O O O O Hf Hf O O O Hf Hf Hf O Hf O Hf O O O Hf O Hf O O O O O Hf O O O O O Hf O O Hf O Hf O O O Hf O O Hf Hf O Nd O O Lu O O O Lu Nd Nd O O O O Lu Nd O O O Lu", "tags": "11001100000011010001100001110101101101101100000100001011100001010101011112222112122221212122212121222122211211112112121221211112221211111111221211111111111111111111", "positions_angstrom": [[9.984, 5.537, 13.772], [3.427, 5.179, 10.514], [2.245, 6.961, 5.87], [9.739, 0.756, 5.083], [1.475, 1.088, 10.946], [7.369, 8.533, 11.965], [4.377, 3.445, 6.651], [8.325, 4.834, 6.432], [2.793, 5.748, 6.798], [3.972, 4.904, 6.019], [1.731, 2.239, 8.722], [9.006, 8.667, 5.411], [2.645, 1.62, 9.923], [2.322, 9.376, 11.904], [6.05, 4.673, 8.66], [6.679, 10.013, 12.056], [5.438, 9.182, 6.488], [8.047, 7.608, 6.208], [8.058, 1.578, 6.854], [10.155, 1.57, 13.673], [3.589, 7.689, 10.455], [2.16, 9.079, 7.621], [0.265, 2.458, 6.66], [9.608, 6.411, 8.443], [4.755, 3.789, 8.212], [6.883, 4.041, 9.889], [7.057, 5.762, 12.053], [1.029, 10.063, 11.208], [3.973, 8.956, 5.812], [7.875, 0.535, 12.535], [6.451, 1.424, 6.732], [6.023, 10.389, 10.585], [1.866, 4.164, 12.398], [10.213, 9.863, 7.29], [7.337, 4.258, 11.46], [8.903, 3.948, 11.642], [1.187, 9.284, 5.213], [5.538, 6.11, 9.262], [3.271, 4.032, 11.626], [9.506, 5.06, 7.544], [9.424, 6.206, 10.0], [10.419, 5.29, 15.319], [5.422, 9.258, 8.131], [1.712, 4.614, 7.27], [3.032, 2.526, 6.538], [6.487, 8.022, 6.081], [5.645, 2.652, 6.02], [3.974, 6.384, 9.575], [9.346, 2.083, 5.994], [3.34, 6.514, 8.111], [2.411, 8.58, 6.085], [6.914, 4.845, 7.279], [3.853, 5.695, 15.662], [8.411, 7.38, 7.817], [0.608, 9.397, 9.791], [10.226, 9.875, 12.159], [9.321, 0.226, 13.277], [0.404, 7.352, 8.214], [8.251, 6.157, 5.495], [1.647, 2.975, 7.292], [6.047, 0.08, 5.928], [2.721, 7.797, 11.858], [5.942, 1.275, 8.265], [5.451, 3.254, 13.576], [10.173, 9.781, 5.67], [5.276, 0.07, 9.145], [8.738, 3.546, 5.51], [3.706, 0.498, 9.421], [0.667, 8.96, 8.234], [4.268, 4.315, 12.938], [9.116, 9.83, 14.586], [1.4, 6.952, 12.218], [9.346, 1.822, 19.751], [1.992, 4.45, 22.384], [8.989, 4.443, 22.39], [0.24, 0.308, 22.093], [0.245, 7.033, 23.486], [7.079, 5.404, 19.343], [5.537, 0.539, 16.387], [7.243, 5.559, 22.106], [10.449, 0.153, 19.319], [7.243, 0.31, 22.099], [5.494, 5.889, 23.917], [0.224, 3.03, 21.902], [3.741, 1.78, 23.485], [8.507, 6.992, 19.554], [1.99, 0.64, 23.902], [3.523, 9.435, 18.542], [5.489, 3.078, 23.87], [2.156, 7.106, 20.261], [2.0, 8.333, 23.849], [3.759, 8.282, 21.897], [0.236, 1.781, 23.484], [2.077, 3.734, 20.158], [3.75, 7.035, 23.485], [7.317, 3.402, 18.289], [8.996, 8.33, 23.862], [5.814, 4.2, 20.298], [1.996, 5.893, 23.908], [1.984, 3.08, 23.852], [5.496, 9.695, 22.381], [0.196, 7.174, 19.898], [8.992, 0.635, 23.91], [3.745, 0.31, 22.091], [5.5, 8.331, 23.86], [7.203, 2.273, 19.902], [4.325, 0.116, 14.856], [5.495, 4.444, 22.393], [3.752, 7.283, 13.022], [3.226, 2.009, 20.088], [5.838, 6.952, 19.852], [7.526, 3.945, 16.358], [5.487, 0.635, 23.908], [9.0, 9.567, 20.27], [0.54, 8.681, 18.735], [7.239, 1.781, 23.492], [8.574, 2.224, 16.048], [8.991, 9.694, 22.383], [0.729, 2.935, 17.839], [8.998, 5.888, 23.914], [3.749, 3.031, 21.904], [5.284, 1.539, 20.096], [3.747, 5.557, 22.1], [5.085, 0.258, 18.406], [2.421, 0.368, 15.502], [3.692, 6.82, 18.0], [0.79, 3.874, 15.11], [8.983, 3.078, 23.868], [7.237, 3.028, 21.907], [1.994, 9.699, 22.377], [5.418, 9.441, 20.255], [0.242, 5.556, 22.1], [3.952, 7.829, 19.739], [3.689, 1.797, 18.212], [0.073, 3.55, 19.591], [8.785, 4.364, 20.279], [7.163, 0.466, 18.755], [0.432, 5.474, 18.867], [5.262, 7.07, 16.458], [6.497, 5.613, 17.389], [0.239, 8.28, 21.9], [7.248, 7.035, 23.492], [7.209, 8.601, 19.631], [7.249, 8.279, 21.902], [2.015, 8.966, 16.771], [6.223, 3.876, 14.855], [5.523, 9.772, 13.216], [0.261, 1.875, 16.018], [3.49, 2.652, 10.841], [6.484, 7.238, 14.955], [6.463, 3.164, 12.316], [5.923, 7.327, 13.03], [2.457, 4.942, 17.555], [9.336, 7.03, 11.996], [1.773, 0.617, 20.127], [9.138, 5.096, 16.256], [10.281, 0.224, 17.332], [4.696, 1.891, 13.941], [2.544, 5.751, 14.003], [7.866, 10.412, 16.43], [1.109, 6.327, 15.774], [6.419, 8.64, 17.736], [4.105, 8.709, 15.717], [10.434, 3.526, 12.909]]}, "structure_after_r2SCAN": {"cell_angstrom": [10.5, 10.5, 29.0], "elements": "O O O O O O Si Si Si O O O Si O Si Si Si Si O O O O O Si O O O Si O O Si O O O Si O O O Si O O Si O O O O O Si Si O Si O O O O O Si O O Si O Si O Si Si Si O O Si O O O O Hf Hf O Hf Hf O O Hf O O O Hf O O O O O O O Hf O Hf O O O O O Hf Hf O O O Hf Hf Hf O Hf O Hf O O O Hf O Hf O O O O O Hf O O O O O Hf O O Hf O Hf O O O Hf O O Hf Hf O Nd O O Lu O O O Lu Nd Nd O O O O Lu Nd O O O Lu", "tags": "11001100000011010001100001110101101101101100000100001011100001010101011112222112122221212122212121222122211211112112121221211112221211111111221211111111111111111111", "positions_angstrom": [[9.996, 5.349, 13.504], [3.362, 5.176, 10.419], [2.245, 6.961, 5.87], [9.739, 0.756, 5.083], [1.479, 1.07, 10.963], [7.306, 8.355, 11.828], [4.377, 3.445, 6.651], [8.325, 4.834, 6.432], [2.793, 5.748, 6.798], [3.972, 4.904, 6.019], [1.731, 2.239, 8.722], [9.006, 8.667, 5.411], [2.636, 1.564, 9.885], [2.325, 9.366, 11.958], [6.05, 4.673, 8.66], [6.606, 9.83, 11.965], [5.438, 9.182, 6.488], [8.047, 7.608, 6.208], [8.058, 1.578, 6.854], [10.115, 1.367, 13.515], [3.581, 7.706, 10.42], [2.16, 9.079, 7.621], [0.265, 2.458, 6.66], [9.608, 6.411, 8.443], [4.755, 3.789, 8.212], [6.891, 3.951, 9.803], [7.2, 5.516, 12.003], [1.038, 10.03, 11.207], [3.973, 8.956, 5.812], [7.785, 0.35, 12.484], [6.451, 1.424, 6.732], [5.998, 10.325, 10.531], [1.829, 4.067, 12.209], [10.213, 9.863, 7.29], [7.352, 4.01, 11.371], [8.865, 3.507, 11.472], [1.187, 9.284, 5.213], [5.546, 6.096, 9.317], [3.25, 3.98, 11.471], [9.506, 5.06, 7.544], [9.423, 6.158, 9.988], [10.305, 5.141, 15.09], [5.422, 9.258, 8.131], [1.712, 4.614, 7.27], [3.032, 2.526, 6.538], [6.487, 8.022, 6.081], [5.645, 2.652, 6.02], [3.971, 6.393, 9.554], [9.346, 2.083, 5.994], [3.34, 6.514, 8.111], [2.411, 8.58, 6.085], [6.914, 4.845, 7.279], [3.646, 5.402, 15.429], [8.411, 7.38, 7.817], [0.679, 9.407, 9.77], [10.171, 9.725, 12.037], [9.247, 0.035, 13.159], [0.404, 7.352, 8.214], [8.251, 6.157, 5.495], [1.647, 2.975, 7.292], [6.047, 0.08, 5.928], [2.652, 7.764, 11.788], [5.942, 1.275, 8.265], [5.289, 3.019, 13.344], [10.173, 9.781, 5.67], [5.256, 0.062, 9.117], [8.738, 3.546, 5.51], [3.67, 0.431, 9.377], [0.667, 8.96, 8.234], [4.255, 4.235, 12.753], [9.063, 9.594, 14.432], [1.268, 6.991, 12.04], [9.103, 1.61, 19.371], [1.733, 4.26, 21.971], [8.73, 4.254, 21.977], [-0.018, 0.119, 21.679], [-0.013, 6.844, 23.072], [6.838, 5.203, 18.986], [5.307, 0.318, 16.008], [6.985, 5.369, 21.692], [10.216, -0.067, 18.969], [6.985, 0.12, 21.686], [5.236, 5.7, 23.503], [-0.034, 2.841, 21.488], [3.483, 1.591, 23.072], [8.262, 6.794, 19.169], [1.732, 0.451, 23.489], [3.256, 9.224, 18.18], [5.23, 2.888, 23.456], [1.893, 6.871, 19.907], [1.742, 8.144, 23.435], [3.501, 8.093, 21.484], [-0.022, 1.592, 23.071], [1.85, 3.558, 19.759], [3.492, 6.846, 23.072], [7.087, 3.177, 17.932], [8.737, 8.141, 23.449], [5.546, 3.995, 19.903], [1.738, 5.704, 23.495], [1.725, 2.89, 23.438], [5.237, 9.506, 21.968], [-0.049, 6.938, 19.508], [8.733, 0.446, 23.497], [3.486, 0.12, 21.677], [5.242, 8.142, 23.447], [6.959, 2.041, 19.522], [4.06, -0.117, 14.536], [5.236, 4.255, 21.98], [3.637, 7.106, 12.899], [2.985, 1.815, 19.672], [5.582, 6.75, 19.454], [7.388, 3.745, 16.048], [5.228, 0.446, 23.495], [8.738, 9.374, 19.871], [0.32, 8.459, 18.373], [6.981, 1.592, 23.079], [8.445, 2.04, 15.728], [8.732, 9.505, 21.97], [0.591, 2.658, 17.544], [8.74, 5.698, 23.501], [3.491, 2.841, 21.491], [5.029, 1.326, 19.694], [3.489, 5.368, 21.687], [4.826, 0.032, 18.011], [2.131, 0.151, 15.229], [3.399, 6.611, 17.655], [0.745, 3.756, 14.981], [8.724, 2.889, 23.455], [6.979, 2.839, 21.494], [1.735, 9.51, 21.964], [5.174, 9.241, 19.852], [-0.017, 5.366, 21.686], [3.691, 7.612, 19.365], [3.442, 1.602, 17.805], [-0.161, 3.34, 19.219], [8.545, 4.169, 19.884], [6.918, 0.249, 18.366], [0.194, 5.247, 18.452], [5.037, 6.847, 16.152], [6.318, 5.416, 17.04], [-0.019, 8.091, 21.486], [6.989, 6.846, 23.078], [6.959, 8.397, 19.219], [6.991, 8.09, 21.489], [1.766, 8.672, 16.452], [6.019, 3.559, 14.668], [5.41, 9.555, 13.054], [0.253, 1.562, 15.732], [3.536, 2.61, 10.712], [6.25, 6.945, 14.649], [6.365, 2.942, 12.138], [5.818, 7.032, 12.715], [2.213, 4.678, 17.228], [9.302, 6.996, 11.955], [1.548, 0.405, 19.764], [8.968, 4.954, 15.927], [10.028, 0.006, 17.009], [4.431, 1.691, 13.615], [2.368, 5.605, 13.81], [7.662, 10.368, 16.11], [0.933, 6.252, 15.56], [6.149, 8.45, 17.34], [3.839, 8.48, 15.402], [10.434, 3.302, 12.694]]}, "notes_on_the_results": {"known_limit": "Where our DFT code holds a lanthanide's 4f shell in the core, it uses pslibrary's PAW files with an added f projector. That projector was set by agreement with VASP, so a repeat in VASP isn't wholly independent. "}, "run_times": ["melt and quench of 2 cells with the learned potential PET-MAD, 64 runs (164 atoms): 2,451 to 6,297 s each on 4 vCPUs (AMD EPYC, Intel Xeon).", "r²SCAN relaxation in our DFT code, 128 runs (164 atoms): 128 to 1,250 s each on 16 vCPUs (AMD EPYC, Intel Xeon).", "HSE06 single point in our DFT code, 4 runs (164 atoms): 422 to 1,020 s each on 16 vCPUs (AMD EPYC, Intel Xeon)."]}